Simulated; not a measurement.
{"formula": "La3Au2Sn2", "space_group": "C2/m", "property": "relaxed structure and formation energy", "method": {"name": "r²SCAN", "program": "our DFT code", "known_error": "On alloys and other crystals with few anions or none in our tests, it missed measured formation enthalpies by 0.05 eV per atom and volumes by 1.5% on average. Its competing phases and elements may have used any of our builds. Put on one zero, their energies agreed within 0.13 meV per atom in nine of ten, but about one magnetic run in fifty ended in another state."}, "notes": ["A learned potential took the relaxation's first steps, and DFT finished it. No distortion of lower symmetry was looked for, except any that an order of spins or orbitals brings, so the crystal may be unstable against one.", "The values with spin–orbit coupling rest on a further run, with no atom moved. All the others leave it out. In our tests on six compounds, our DFT code and VASP differed by 0.01 eV per atom on average in the coupling's effect on the formation energy.", "The hull is built from a list of measured and predicted phases of these elements, in the same method. Most of those were relaxed by a learned potential and then loosely by DFT, which in a few left the potential's cell as it was.", "In our tests the cohesive energies of 22 transition metals missed by 0.4 eV per atom on average, and a compound carries its elements' errors in proportion.", "The states at the Fermi level are averaged over about 0.1 eV.", "A label such as La1 counts that element's sites, in the structure's order.", "The formation energy is relative to double hcp La, fcc Au and grey Sn.", "Our list of phases has no other structure of this formula, so none was compared.", "r²SCAN puts grey tin, the reference for Sn, about 0.1 eV per atom too far below white tin, the metal (against the real difference in Mehl et al., arXiv:2010.07168). So a metal's formation energy can be about 0.1 eV too high for each Sn atom, as our fit to measured intermetallics also finds, with a wide scatter. That changes its energy above the hull only where elemental Sn is a competing phase."], "values": {"formation_energy_eV_per_atom": -0.915, "energy_above_hull_meV_per_atom": 22, "cohesive_energy_eV_per_atom": 4.51, "band_gap_eV": 0.0, "states_at_fermi_level_per_eV_per_atom": 0.79, "unenhanced_sommerfeld_coefficient_mJ_per_K2_per_mol_of_atoms": 1.85, "density_g_per_cm3": 8.53, "volume_Å3_per_atom": 29.16, "magnetic_order": "none", "formation_energy_with_spin_orbit_eV_per_atom": -0.928, "band_gap_with_spin_orbit_eV": 0.0, "states_at_fermi_level_with_spin_orbit_per_eV_per_atom": 0.81, "dimensions_of_bonding": 3, "is_polar": false, "nearest_neighbours_Å": {"Au–Au": 2.85, "Au–Sn": 2.87, "La–Au": 3.11}, "neighbours": {"La1": "6 Au (4 at 3.27 and 2 at 3.68 Å), 4 Sn at 3.46 Å and 2 La at 3.88 Å", "La2": "3 Au (1 at 3.11 and 2 at 3.19 Å), 5 Sn (1 at 3.29, 2 at 3.35 and 2 at 3.50 Å) and 2 La at 3.88 and 3.99 Å", "Au": "2 Au at 2.85 Å, 1 Sn at 2.87 Å and 6 La (5 at 3.11 to 3.27 and 1 at 3.68 Å)", "Sn": "1 Au at 2.87 Å, 1 Sn at 3.10 Å and 7 La at 3.29 to 3.50 Å"}, "lowest_mixture_of_other_formulas": [{"formula": "LaAuSn", "space_group": "P6_3mc", "share_of_atoms": 0.536, "formation_energy_eV_per_atom": -0.956, "structure_is_from": "the Materials Project"}, {"formula": "La4Sn3", "space_group": "I-43d", "share_of_atoms": 0.25, "formation_energy_eV_per_atom": -0.931, "structure_is_by_analogy": true}, {"formula": "LaAu", "space_group": "Cmcm", "share_of_atoms": 0.214, "formation_energy_eV_per_atom": -0.9, "structure_is_from": "the Materials Project"}], "energy_above_that_mixture_meV_per_atom": 22}, "structure": {"cell": {"a": 11.826, "b": 4.626, "c": 7.904, "beta": 109.27}, "sites": [["La", "2a", 0, 0, 0], ["La", "4i", 0.1713, 0, 0.657], ["Au", "4i", 0.3222, 0, 0.0629], ["Sn", "4i", 0.4493, 0, 0.6577]], "relaxed_in": "r²SCAN", "before_relaxation": {"source": "a calculated one from the Alexandria database", "space_group": "C2/m", "cell": {"a": 11.851, "b": 4.624, "c": 7.87, "beta": 108.54}, "sites": [["La", "2a", 0, 0, 0], ["La", "4i", 0.1704, 0, 0.6559], ["Au", "4i", 0.324, 0, 0.0624], ["Sn", "4i", 0.4475, 0, 0.6574]]}}, "notes_on_the_results": {"notes": ["The relaxed crystal is itself among the listed phases, one from Alexandria.", "No lower state came from starting with parallel or opposed spins."]}, "run_times": {"relaxation_and_ground_state": ["The learned potential PET-MAD, first guess at the structure, which DFT may not use (7 atoms): 14 s on 4 vCPUs (AMD EPYC).", "Our DFT code, r²SCAN single point, 9 runs (7 atoms): from 16 s (192 k-points, light settings) to 45 s (192 k-points, spin-polarised, light settings) on 4 vCPUs (AMD EPYC), summing to 4.3 min.", "Our DFT code, r²SCAN single point, 4 runs: from 13 s (7 atoms, 480 k-points) to 24 s (14 atoms, 96 k-points, spin-polarised, light settings) on 16 vCPUs (AMD EPYC), summing to 75 s.", "Our DFT code, r²SCAN relaxation (7 atoms, 192 k-points, 5 steps): 12 s on 16 vCPUs (AMD EPYC).", "Our DFT code, r²SCAN single point with band energies (7 atoms, 240 k-points, bands at 282 k-points): 15 s on 16 vCPUs (AMD EPYC).", "Our DFT code, r²SCAN single point with density of states (7 atoms, 108 k-points, 864-point k-mesh for the density of states): 10 s on 16 vCPUs (AMD EPYC).", "Our DFT code, r²SCAN+SOC single point with density of states (7 atoms, 108 k-points, 864-point k-mesh for the density of states): 40 s on 16 vCPUs (AMD EPYC).", "Together these used 59 vCPU-minutes."]}}